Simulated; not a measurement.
{"formula": "Ba2CeAg2S5", "space_group": "C2/m", "property": "Bader charges", "method": {"name": "r²SCAN+rVV10, with Bader's analysis of the density", "program": "our DFT code", "known_error": "In our tests on over 100 crystals, our DFT code's and VASP's mean charges of an element differed by 0.01 e in the median, and by about 0.3 e at most, in perchlorates, where our DFT code's match a calculation with all the electrons."}, "notes": ["Sites are numbered by element in the order of the structure's list, and are given only where an element's atoms differ by 0.05 e or more.", "A Bader charge is not an oxidation state: in a salt it's usually smaller, and in an alloy it also counts how the atoms share the space.", "Our own script averages the atoms' charges, and gives any maximum of the density on a bond between two like atoms of a non-metal or metalloid to those atoms.", "The remaining notes are on the crystal's structure and ground state.", "r²SCAN leaves the 4f electron of trivalent Ce at the Fermi level, which can make an insulator a metal. A partly filled 4f shell has several states in r²SCAN, and a calculation can end in one that is up to 0.1 eV per atom above the lowest.", "r²SCAN+rVV10 puts Cu's and Ag's filled d levels too high, so such a compound's gap is typically 0.6 to 1.1 eV too narrow, and can close."], "caution": "The crystal's structure or ground state is in some doubt; see the notes after the results.", "values": {"mean_charges_e": {"Ag": 0.34, "Ba": 1.48, "Ce": 1.93, "S": -1.11}, "charges_of_unlike_sites_e": {"S1": -1.19, "S2": -1.03, "S3": -1.16}, "mean_basin_volumes_Å3": {"Ag": 20.2, "Ba": 26.4, "Ce": 18.5, "S": 28.0}}, "structure": {"cell": {"a": 13.86, "b": 4.206, "c": 9.842, "beta": 118.6}, "sites": [["Ag", "4i", 0.4234, 0, 0.6842], ["Ba", "4i", 0.168, 0, 0.7192], ["Ce", "2a", 0, 0, 0], ["S", "2d", 0, 0.5, 0.5], ["S", "4i", 0.1669, 0, 0.2939], ["S", "4i", 0.3898, 0, 0.0573]], "relaxed_in": "r²SCAN+rVV10", "starting_structure": "a calculated one, made by putting other elements into a structure from the Materials Project or the Crystallography Open Database and relaxing it with the learned potential PET-OMat"}, "ground_state": {"method": "r²SCAN+rVV10", "program": "our DFT code", "energy_above_hull_meV_per_atom": 0, "magnetic_order": "none"}, "notes_on_the_results": {"notes": ["The remaining notes are on the crystal's structure and ground state.", "Its Ce comes out tetravalent, with no moment, which is doubtful in a compound without N, O, F or Cl: in our tests Ce was trivalent in all 30 such compounds that had a gap and a measured structure, though most of their formulas ask for that. So the real crystal, if it exists, may have moments on Ce, and then a narrower gap or none, whatever the method's usual error."]}, "run_times": {"this_property": ["Our DFT code, r²SCAN+rVV10 single point with Bader charges (10 atoms, 144 k-points): 37 s on 4 vCPUs (Intel Xeon)."]}}